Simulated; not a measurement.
{"formula": "V4O7F5", "space_group": "P1", "property": "refractive index and optical absorption", "method": {"name": "r²SCAN+U by independent particles, moved to HSE06's gap, without excitons, local fields, phonons or spin–orbit coupling", "program": "dft", "known_error": "We have no test on magnets, and in our tests on 54 other crystals with direct gaps over 1.2 eV, it missed the refractive index measured below the gap by 3% on average."}, "notes": ["The onsets share the error of HSE06's gap. In our tests on seven magnetic oxides of Ti or V, HSE06's gap was 0.9 to 2.2 eV wider than the measured one.", "The remaining notes are on the crystal's structure and ground state.", "r²SCAN+U can choose the wrong magnetic order, or give one to a crystal that really has none.", "A U can give moments to a compound with one d electron that really has none, as it does the metal SrVO₃, and VO₂, whose ions really pair."], "caution": "Some of these results are doubtful; see the notes after them.", "values": {"refractive_index_at_long_wavelengths": 2.12, "electronic_permittivity": 4.48, "refractive_index_at_589_nm": 2.23, "refractive_index_at_589_nm_by_polarisation": {"at 31° from a": 1.98, "at 39° from b": 2.23, "at 26° from c": 2.45}, "birefringence_at_long_wavelengths": 0.394, "birefringence_at_589_nm": 0.47, "abbe_number": null, "onset_of_direct_absorption_at_1_per_μm_eV": 2.55, "onset_above_band_gap_eV": 0.02, "onset_of_direct_absorption_at_10_per_μm_eV": 3.24, "direct_absorption_at_589_nm_per_μm": 0, "efficiency_of_an_ideal_solar_cell_0.5_μm_thick_by_direct_absorption_percent": 9.0}, "structure": {"cell": {"a": 5.079, "b": 5.246, "c": 7.289, "alpha": 93.12, "beta": 90.36, "gamma": 90.22}, "sites": [["V", "1a", 0, 0, 0], ["V", "1a", 0.0077, 0.9885, 0.5118], ["V", "1a", 0.4973, 0.4892, 0.0225], ["V", "1a", 0.5709, 0.4863, 0.5179], ["O", "1a", 0.3317, 0.2329, 0.9554], ["O", "1a", 0.4446, 0.5233, 0.2411], ["O", "1a", 0.6259, 0.5128, 0.7363], ["O", "1a", 0.7475, 0.82, 0.0307], ["O", "1a", 0.7523, 0.2323, 0.4483], ["O", "1a", 0.8264, 0.7333, 0.4496], ["O", "1a", 0.9591, 0.0202, 0.735], ["F", "1a", 0.1313, 0.0226, 0.2479], ["F", "1a", 0.2453, 0.3274, 0.5328], ["F", "1a", 0.2484, 0.7254, 0.9413], ["F", "1a", 0.3337, 0.8272, 0.5324], ["F", "1a", 0.8326, 0.3308, 0.0443]], "relaxed_in": "r²SCAN+U (U = 1 eV on V)", "starting_structure": "a calculated one from the Materials Project"}, "ground_state": {"method": "r²SCAN+U", "program": "dft", "energy_above_hull_meV_per_atom": 17, "magnetic_order": "antiferromagnetic"}, "notes_on_the_results": {"notes": ["Every transition is moved up by 1.32 eV, which makes the least direct gap 2.54 eV, as in HSE06. That is also its band gap, to within 0.02 eV.", "The transition across r²SCAN+U's least direct gap is weak: its Kane energy 2|p|²/m is 0.01 eV, as a mean over polarisations. The first transition at that point whose mean Kane energy is 1 eV or more lies 3.02 eV higher.", "Some polarisation reaches 1 per μm at 2.54 eV, and at 3.70 eV all of them do, a spread of 1.16 eV. The first polarisation lies at 45° from b and the last at 30° from a, 88° apart. In between, the strongest absorption falls back to 1.8 per μm, at 2.69 eV.", "Up to 10 eV, the mean ε₂, smoothed by 0.1 eV, has peaks of 1.9 at 3.3 eV and 8.3 at 5.8 eV.", "The mean index rises by 0.1390 from 656 to 486 nm, for an Abbe number of 8.8, which doesn't count, since the crystal absorbs at or near those wavelengths.", "Sunlight (AM1.5G) offers 5.8 mA/cm² above the band gap of 2.53 eV, of which a film 500 nm thick on a mirror, with no reflection at its front, absorbs 4.4. With only the radiative loss of a perfect absorber with that gap, a film's efficiency would be 9.0%. That is as uncertain as the absorption near the edge.", "The shift exceeds the gap that it corrects, so the strength of the absorption near the edge is uncertain. Where that absorption is strong, the index is uncertain too, even at long wavelengths. In a magnet one shift for all transitions is crude, and those within an ion's own shell, which colour many such crystals, are missing.", "The remaining notes are on the crystal's structure and ground state.", "Another structure of this formula, one from the Materials Project in space group P1 too but with its atoms arranged differently, lies 6 meV per atom below the crystal."]}, "run_times": {"this_property": ["HSE06 single point with band energies (32 atoms, 16 k-points, bands at 6 k-points, spin-polarised): 3.6 min on 16 vCPUs (Intel Xeon).", "r²SCAN+U single point with independent-particle optics (32 atoms, 96 k-points, 257 bands, k·p interpolation between the k-points, spin-polarised): 3.6 min on 16 vCPUs (AMD EPYC).", "r²SCAN+U single point with independent-particle optics (32 atoms, 96 k-points, 1 k-point for the optics, 80 empty bands, spin-polarised): 2.0 min on 16 vCPUs (AMD EPYC).", "Together these used 2.5 vCPU-hours."]}}